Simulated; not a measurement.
{"formula": "Cu3Mo4O12", "space_group": "R-3", "property": "band gap and magnetic moments under pressure", "method": {"name": "r²SCAN+U (U = 2.7 eV on Mo), from cells of slightly less and more volume with the shape and atoms relaxed, at 0 K", "program": "dft", "known_error": "In our tests of r²SCAN on nine mostly stiff crystals without moments, the gap's dE/d ln V was on average 1.0 eV from the measured one and its dE/dP 7 meV per GPa, though a soft crystal's error per GPa can be many times that, and those tests say nothing of a magnet's slopes."}, "notes": ["The remaining notes are on the crystal's structure and ground state.", "r²SCAN binds monovalent Cu in oxides too weakly against divalent Cu and the metal, by about 0.1 eV for each Cu atom in our test against measurement. So it makes Cu₂O unstable against CuO and Cu, though the real one is stable.", "The gap in r²SCAN+U may be too narrow, but a U on Mo or W can also open a gap in a crystal that is really a metal.", "r²SCAN+U can choose the wrong magnetic order, or give one to a crystal that really has none.", "With a U, an order of the d orbitals can distort a crystal far more than it really does."], "values": {"gap_slope_with_pressure_meV_per_GPa": -14.0, "gap_slope_with_log_volume_eV": 3.11, "least_direct_gap_slope_with_log_volume_eV": 3.11, "log_moment_slope_with_log_volume": 0.85, "hydrostatic_bulk_modulus_GPa": 222}, "structure": {"cell": {"a": 10.573, "c": 6.485}, "sites": [["Cu", "9d", 0.5, 0, 0.5], ["Mo", "3a", 0, 0, 0], ["Mo", "9e", 0.5, 0, 0], ["O", "18f", 0.014, 0.1579, 0.1672], ["O", "18f", 0.0477, 0.2716, 0.5848]], "relaxed_in": "r²SCAN+U (U = 2.7 eV on Mo)", "starting_structure": "a calculated one from the Materials Project"}, "ground_state": {"method": "r²SCAN+U", "program": "dft", "energy_above_hull_meV_per_atom": 4, "band_gap_eV": 0.24, "magnetic_order": "ferrimagnetic"}, "notes_on_the_results": {"notes": ["With 1% less and more volume (steps of 0.01 in ln V), and the shape and atoms relaxed, in the same magnetic order, the pressure changes by +2.27 and −2.17 GPa, which is a bulk modulus of 222 GPa. Each 1% of volume changes a by 0.35% and c by 0.31%.", "The r²SCAN+U gap changes by −31 meV when squeezed and by +32 meV when stretched, so dE/d ln V is 3.11 eV and dE/dP is −14.0 meV per GPa.", "The gap stays direct, so the least direct gap has nearly the same slope.", "The integral of the spin density's size, which is 0.45 μB per atom, changes by −0.85% when squeezed and by +0.85% when stretched, so d ln m/d ln V is 0.85. The net moment doesn't change.", "The remaining notes are on the crystal's structure and ground state.", "The crystal's relaxation began in space group Im-3 with 19 atoms in the primitive cell, and didn't keep that symmetry.", "Against the structure on which the magnetic orders were first compared, the lowest one's relaxation shifts atoms by up to 0.06 Å."]}, "run_times": {"this_property": ["r²SCAN+U relaxation in a fixed cell, 9 runs (19 atoms, 6×6×6 k-mesh, spin-polarised): from 25 s (1 step) to 2.6 min (6 steps) on 16 vCPUs (AMD EPYC), summing to 12 min.", "r²SCAN+U single point with band energies, 2 runs (19 atoms, 6×6×6 k-mesh, bands at 379 k-points, spin-polarised): 59 to 61 s each on 16 vCPUs (AMD EPYC).", "Together these used 3.6 vCPU-hours."]}}